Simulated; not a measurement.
{"formula": "Na2PaPuTe4", "space_group": "P2/m", "property": "Bader charges", "method": {"name": "r²SCAN+rVV10, with Bader's analysis of the density", "program": "our DFT code", "known_error": "In our tests on over 100 crystals, our DFT code's and VASP's mean charges of an element differed by 0.01 e in the median, and by about 0.3 e at most, in perchlorates, where our DFT code's match a calculation with all the electrons."}, "notes": ["A Bader charge is not an oxidation state: in a salt it's usually smaller, and in an alloy it also counts how the atoms share the space.", "Our own script averages the atoms' charges, and gives any maximum of the density on a bond between two like atoms of a non-metal or metalloid to those atoms.", "Electrons between the atoms, as in an electride, count as an atom's unless the density has a maximum there.", "The values leave out spin–orbit coupling.", "The remaining notes are on the crystal's structure and ground state.", "Few compounds of Pa have been made, so a missing competing phase is likelier than usual.", "A partly filled 5f shell has several states in r²SCAN, and a calculation can end in one that is up to 0.1 eV per atom above the lowest, with another gap and another ranking of the magnetic orders. In our tests, r²SCAN's volumes for metals with moments on uranium, plutonium or americium ran from 6% too small to 15% too large.", "DFT can miss strong correlation in the 5f bands of protactinium and plutonium, so the real states at the Fermi level may be quite different.", "r²SCAN+rVV10 can give a metal moments that are too large, or that the real one lacks, and can choose the wrong order."], "caution": "The crystal's structure or ground state is in some doubt; see the notes after the results.", "structure": {"cell": {"a": 7.773, "b": 4.458, "c": 7.883, "beta": 108.87}, "sites": [["Na", "1a", 0, 0, 0], ["Na", "1e", 0.5, 0.5, 0], ["Pa", "1f", 0, 0.5, 0.5], ["Pu", "1g", 0.5, 0, 0.5], ["Te", "2m", 0.2433, 0, 0.7419], ["Te", "2n", 0.2473, 0.5, 0.2575]], "relaxed_in": "r²SCAN+rVV10", "starting_structure": "a calculated one from the Alexandria database"}, "values": {"mean_charges_e": {"Na": 0.85, "Pa": 1.84, "Pu": 1.49, "Te": -1.26}, "mean_basin_volumes_Å3": {"Na": 10.1, "Pa": 24.2, "Pu": 23.8, "Te": 47.6}}, "ground_state": {"method": "r²SCAN+rVV10", "program": "our DFT code", "energy_above_hull_meV_per_atom": 6, "magnetic_order": "ferromagnetic"}, "notes_on_the_results": {"notes": ["The remaining notes are on the crystal's structure and ground state.", "The ground state's moments on protactinium and plutonium are the spins alone, without the orbital moments that spin–orbit coupling brings. The real moments on protactinium and plutonium, and their order, may be quite different, and in many such metals they vanish."]}, "run_times": {"this_property": ["Our DFT code, r²SCAN+rVV10 single point with Bader charges (8 atoms, 392 k-points, spin-polarised): 2.0 min on 16 vCPUs (AMD EPYC)."]}}